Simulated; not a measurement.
{"formula": "Sr(BF4)2", "space_group": "P-3m1", "property": "refractive index and optical absorption", "method": {"name": "r²SCAN+rVV10 by independent particles, moved to HSE06's gap, without excitons, local fields, phonons or spin–orbit coupling", "program": "dft", "known_error": "In our tests on 54 crystals with direct gaps over 1.2 eV, it missed the refractive index measured below the gap by 3% on average, while Abbe numbers were about a quarter too high, and absorption near the edge was often only half the measured."}, "notes": ["Local fields would lower the index and the absorption most for light polarised perpendicular to its layers. In our tests on four layered semiconductors, that index less the one within the layers was 0.2 to 0.6 too high, so a large birefringence may be half the real one, and a small one many times too small or of the wrong sign.", "The onsets rest on HSE06's gap, which is too narrow in such halides, and leave out excitons, which lower a real edge and so take back part of that error. In our tests on five, that gap lay from 1.5 eV under the measured edge of absorption to 0.3 above it.", "The remaining notes are on the crystal's structure and ground state.", "The gap of a halide in r²SCAN+rVV10 is typically 25 to 35% too narrow, by our tests."], "caution": "The crystal's structure or ground state is in some doubt; see the notes after the results.", "structure": {"cell": {"a": 5.799, "c": 4.705}, "sites": [["Sr", "1a", 0, 0, 0], ["B", "2d", "1/3", "2/3", 0.3863], ["F", "2d", "1/3", "2/3", 0.6772], ["F", "6i", 0.2019, 0.7981, 0.2799]], "relaxed_in": "r²SCAN+rVV10", "starting_structure": "a calculated one from the Alexandria database"}, "values": {"refractive_index_at_long_wavelengths": 1.37, "electronic_permittivity": 1.88, "refractive_index_at_589_nm": 1.37, "birefringence_at_long_wavelengths": 0.001, "birefringence_at_589_nm": 0.001, "abbe_number": 150, "onset_of_direct_absorption_at_1_per_μm_eV": 10.73, "onset_above_band_gap_eV": 0.52, "onset_of_direct_absorption_at_10_per_μm_eV": 11.44, "direct_absorption_at_589_nm_per_μm": 0, "efficiency_of_an_ideal_solar_cell_0.5_μm_thick_by_direct_absorption_percent": 0.0}, "ground_state": {"method": "r²SCAN+rVV10", "program": "dft", "energy_above_hull_meV_per_atom": 42, "magnetic_order": "none"}, "notes_on_the_results": {"notes": ["Every transition is moved up by 1.60 eV, which makes the least direct gap 10.30 eV, as in HSE06. The band gap in HSE06 is 10.21 eV, and without phonons nothing is absorbed between the two.", "The transition across r²SCAN+rVV10's least direct gap, at Γ, is forbidden or nearly so: its Kane energy 2|p|²/m is under 0.01 eV. The first transition at that point whose mean Kane energy is 1 eV or more lies 0.82 eV higher.", "Direct absorption that is under 1 per μm, but can still matter in a thick piece, begins at the least direct gap of 10.30 eV.", "Some polarisation reaches 1 per μm at 10.66 eV, and at 11.13 eV all of them do, a spread of 0.47 eV. By axis, it is first reached at 10.66 eV across c and 11.13 eV along c.", "Up to 17 eV, the mean ε₂, smoothed, has peaks of 1.2 at 12.9 eV, 1.4 at 14.3 eV and 1.2 at 15.9 eV.", "The remaining notes are on the crystal's structure and ground state.", "The crystal's relaxation moved far from the starting structure.", "The crystal lies 42 meV per atom above another structure of this formula, one built by analogy with a form of BaB₂F₈, in space group C2/m.", "Another structure of this formula, in space group Pbca, lies 38 meV per atom below the crystal."]}, "run_times": {"this_property": ["HSE06 single point (11 atoms, 48 k-points): 12 s on 16 vCPUs (AMD EPYC).", "r²SCAN+rVV10 single point with independent-particle optics, 2 runs (11 atoms, 150 k-points): 9 s (1 k-point for the optics, 33 empty bands) and 4.0 min (45 empty bands) on 4 vCPUs (AMD EPYC).", "Together these used 20 vCPU-minutes."]}}